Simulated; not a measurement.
{"formula": "MnRhSb", "space_group": "F-43m", "property": "phonon-limited electrical resistivity", "method": {"name": "Harmonic phonons and their coupling to each spin's electrons by linear response in PBEsol, without spin–orbit coupling, and then the Boltzmann equation with the spins held in the ground state's order, whose result our own script scales to the converged plasma energies", "program": "dft", "known_error": "It leaves out magnons and disorder of the spins, and in our tests it gave 0.24 to 0.79 times the measured resistivities of seven magnets that are ordered at 300 K, and Fe's current a polarisation of 21%, against 77% measured in a film (arXiv:2412.20531)."}, "notes": ["The mesh of phonons stands for a supercell 13 Å wide.", "The current is shared between the spins by Ziman's formula, as if only phonons scattered, and no collision flipped a spin.", "Magnons and disorder of the spins are left out. They add to the resistivity and mix the two spins' currents, the more so the nearer the ordering temperature is, which isn't calculated here.", "A magnet's phonons are interpolated plainly, with no correction from the mesh for the Fermi surface, which can put λ a fifth or more off.", "These numbers are for spins that are held in order, which can itself make directions differ. If the real crystal orders only below 300 K, or not at all, then at 300 K its current isn't polarised, and any disordered moments may scatter more than the phonons do.", "It's in PBEsol since we don't run r²SCAN's linear response on magnets.", "The remaining notes are on the crystal's structure and ground state.", "A real form can lie above another if it is made at high pressure or temperature. DFT can also misrank two forms, as r²SCAN puts rutile above anatase, and hcp Co above bcc.", "r²SCAN can give a metal moments that are too large, or that the real one lacks, and can choose the wrong order.", "r²SCAN's large moments on Mn made several metals' volumes over 5% too large in our tests."], "caution": "Some of these results are doubtful; see the notes after them.", "values": {"resistivity_300K_microohm_cm": 25, "current_weighted_mean_free_path_300K_nm": 5.5, "currents_spin_polarisation_towards_the_majority_percent": 50, "carriers_by_spin": {"majority": {"plasma_energy_eV": 4.1, "states_at_fermi_level_per_eV_per_atom": 0.38, "electron_phonon_coupling_lambda": 0.46, "transport_electron_phonon_coupling": 0.49}, "minority": {"plasma_energy_eV": 1.5, "states_at_fermi_level_per_eV_per_atom": 0.22, "electron_phonon_coupling_lambda": 0.2, "transport_electron_phonon_coupling": 0.2}}}, "structure": {"cell": {"a": 6.101}, "sites": [["Mn", "4a", 0, 0, 0], ["Rh", "4c", 0.25, 0.25, 0.25], ["Sb", "4b", 0.5, 0.5, 0.5]], "relaxed_in": "r²SCAN", "starting_structure": "a measured one from the Crystallography Open Database"}, "ground_state": {"method": "r²SCAN", "program": "dft", "energy_above_hull_meV_per_atom": 27, "magnetic_order": "ferromagnetic", "kind_of_order_is_decided_in_this_method": false}, "notes_on_the_results": {"notes": ["The values aren't for the structure given, but for the one to which it relaxes again in PBEsol, where its volume is 4.6% smaller. The moments within its atoms' spheres are 16% below the ground state's, and its net moment is 3.23 μB per formula unit, against the ground state's 3.69.", "Any mean free path isn't scaled to the converged plasma energies, and its convergence wasn't checked. With an eighth of the points on the mesh for the Fermi surface, the resistivity differs by 1%. For any spin that carries much of the current, the full mesh's density of states is within 3% of the converged one. The phonons' own mesh wasn't refined. The phonons were calculated directly at none of the wavevectors that would double the primitive cell, so an instability there could be missed.", "The remaining notes are on the crystal's structure and ground state.", "The crystal lies 27 meV per atom above another structure of this formula, one built by analogy with a form of MnCoSb, in space group Fm-3m.", "The magnetic order is undecided, since the lowest states are too close to rank with confidence."]}, "run_times": {"this_property": ["PBEsol single point (3 atoms, 6×6×6 k-mesh, spin-polarised): 6 s on 4 vCPUs (AMD EPYC).", "PBEsol relaxation, 2 runs (3 atoms, spin-polarised): 10 s (9×9×9 k-mesh, 5 steps) and 19 s (16×16×16 k-mesh, 4 steps) on 4 vCPUs (AMD EPYC).", "PBEsol DFPT electron–phonon coupling with its ground state and Boltzmann resistivity (3 atoms, 9×9×9 k-mesh, 3×3×3 q-mesh, 24×24×24 fine k- and q-mesh, spin-polarised): 4.8 min on 16 vCPUs (AMD EPYC).", "Together these used 78 vCPU-minutes."]}}